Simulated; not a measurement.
{"formula": "YCu8Zn4", "space_group": "I4/mmm", "property": "plasma frequency and Fermi velocity", "method": {"name": "r²SCAN", "program": "The DFT code and BoltzTraP2 26.3.1", "known_error": "In our tests on 28 metals, its plasma frequencies missed the measured ones by 13% in the median and were mostly too high, most of all in the magnets Fe and FeSn, at 1.7 and 2.6 times the measured."}, "notes": ["BoltzTraP2 interpolated the bands from 351 irreducible k-points. The sums over the Fermi surface are at 300 K, without spin–orbit coupling. The plasma frequency is Drude's, unscreened. All electrons are taken to have one mean free path λ, which isn't calculated. Correlations that make electrons heavier are left out."], "structure": {"cell": {"a": 8.535, "c": 4.831}, "sites": [["Y", "2a", 0, 0, 0], ["Cu", "8i", 0.357, 0, 0], ["Cu", "8j", 0.2781, 0.5, 0], ["Zn", "8f", 0.25, 0.25, 0.25]], "relaxed_in": "r²SCAN", "starting_structure": "a calculated one from the Alexandria database"}, "values": {"plasma_frequency_eV": 5.71, "rms_fermi_velocity_1e5_m_per_s": 7.25, "resistivity_times_mean_free_path_1e-16_ohm_m2": 11.6, "lowest_plasma_frequency_eV": 5.12, "highest_plasma_frequency_eV": 5.98, "resistivity_times_mean_free_path_along_best_axis_1e-16_ohm_m2": 10.6, "resistivity_times_mean_free_path_along_worst_axis_1e-16_ohm_m2": 14.4}, "ground_state": {"method": "r²SCAN", "program": "dft", "energy_above_hull_meV_per_atom": 43, "magnetic_order": "none"}, "notes_on_the_results": {"notes": ["The plasma frequency is 5.98 eV in the ab plane and 5.12 along c, with a root mean square of 5.71. On their own k-mesh, these sums have 0.32 states per eV and atom at the Fermi level.", "The resistivity times λ is 10.6 × 10⁻¹⁶ Ω m² in the ab plane and 14.4 along c, with a harmonic mean of 11.6."]}, "run_times": {"this_property": ["r²SCAN single point with band energies (13 atoms, 256 k-points, bands at 60 k-points): 22 s on 4 vCPUs (Intel Xeon).", "r²SCAN single point with band energies, 4 runs (13 atoms, 256 k-points): from 15 s (bands at 320 k-points) to 40 s (bands at 351 k-points) on 16 vCPUs, summing to 1.9 min.", "BoltzTraP2, band interpolation and Boltzmann transport, 3 runs (13 atoms, 7 bands): from 10 s (60 irreducible k-points) to 10 s (351 irreducible k-points) on 4 vCPUs (AMD EPYC), summing to 30 s.", "Together these used 34 vCPU-minutes."]}}